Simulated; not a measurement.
{"formula": "Sc6Ag5", "space_group": "Immm", "property": "orbital make-up of the electronic states", "method": {"name": "r²SCAN, with Löwdin's projections of the states", "program": "our DFT code", "known_error": "In our tests on 61 crystals, our DFT code and VASP agreed within 0.05 eV on a centre and 1 point on a share nine times in ten, but another choice of orbitals often changes a share by 10 to 60% of itself, and typically moves a centre by 0.1 eV, or by 0.3 for an early metal's d and 0.7 for a metal's p."}, "notes": ["Our DFT code projects the states on free atoms' orbitals, made orthogonal by Löwdin's method, and our own script averages over energy, so counts and shares are approximate.", "A shell's centre is the mean energy of the middle 80% of its filled states, over all its element's atoms, and its marks are the means around their 10% and 90% points. Its count includes its share of the bonds, so a formally empty shell has one too.", "Energies are from the Fermi level, and states are counted down to −12 eV, or −17 for Sc 3d. A shell may have gaps between its marks, so its centre is a mean and needn't be a level. Weight in a distant band can pull a mark far out, and the centre too.", "Densities of states are of both spins, and are converged to about 5%, except beside narrow peaks and in dips. Those at the Fermi level are averaged over about 0.1 eV, so beside a steep edge they take in its tail.", "The rest of the states lies in shells that aren't named, such as most elements' outer s, or in no orbital, as between the atoms. Most metals' empty p shells aren't projected on, so their neighbours' counts and shares take in part of that weight.", "The d shell of Sc is wide enough to take in part of the neighbours' states, so its weight in the filled states and at the Fermi level can be too high."], "values": {"filled_shells": {"Sc 3d": {"electrons_per_atom": 1.8, "centre_eV": -1.58, "lower_mark_eV": -5.3, "upper_mark_eV": -0.2}, "Ag 4d": {"electrons_per_atom": 9.7, "centre_eV": -5.47, "lower_mark_eV": -5.9, "upper_mark_eV": -4.8}}, "states_at_the_fermi_level_per_eV_per_atom": 0.76, "mean_states_per_eV_per_atom_in_ranges_from_the_fermi_level": {"−1.5 to 0 eV": 0.64, "−0.3 to 0 eV": 0.68, "0 to 0.3 eV": 0.9, "0 to 1.5 eV": 1.24}, "shares_at_the_fermi_level_percent": {"Sc 3d": 71, "Ag 4d": 4, "the rest": 25}, "states_at_the_fermi_level_per_eV_per_atom_of_its_element": {"Sc 3d": 0.98, "Ag 4d": 0.064}}, "structure": {"cell": {"a": 4.749, "b": 6.838, "c": 14.247}, "sites": [["Sc", "4g", 0, 0.2576, 0], ["Sc", "8l", 0, 0.2442, 0.3397], ["Ag", "2b", 0, 0.5, 0.5], ["Ag", "4i", 0, 0, 0.1716], ["Ag", "4j", 0.5, 0, 0.324]], "relaxed_in": "r²SCAN", "starting_structure": "a calculated one from the Alexandria database"}, "ground_state": {"method": "r²SCAN", "program": "our DFT code", "energy_above_hull_meV_per_atom": 85, "magnetic_order": "none"}, "notes_on_the_results": {"notes": ["Within 1.5 eV of the Fermi level the density of states, per eV and atom and averaged over about 0.1 eV, is highest (2.18) at +0.50 eV. It stays above half of that from +0.28 to +0.78 eV. Within 1.5 eV of the Fermi level it is lowest (0.27) at the lower end of that range."]}, "run_times": {"this_property": ["Our DFT code, r²SCAN single point with density of states (11 atoms, 8×8×8 k-mesh, 15×15×15 k-mesh for the density of states): 40 s on 16 vCPUs (AMD EPYC)."]}}